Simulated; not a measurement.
{"formula": "Li3ZrV2Se6", "space_group": "C2/m", "property": "relaxed structure and formation energy", "method": {"name": "r²SCAN", "program": "dft", "known_error": "On compounds other than oxides and halides in our tests, it missed measured formation enthalpies by 0.06 eV per atom and volumes by 1.6% on average. Its competing phases and elements may have used any of our builds. Put on one zero, their energies agreed within 0.13 meV per atom in nine of ten, but about one magnetic run in fifty ended in another state."}, "notes": ["DFT took every step of the relaxation. No distortion of lower symmetry was looked for, except any that an order of spins or orbitals brings, so the crystal may be unstable against one.", "The hull is built from a list of measured and predicted phases of these elements, in the same method. Most of those were relaxed by a learned potential and then loosely by DFT, which in a few left the potential's cell as it was.", "In our tests the cohesive energies of 22 transition metals missed by 0.4 eV per atom on average, and a compound carries its elements' errors in proportion.", "A label such as Li1 counts that element's sites, in the structure's order.", "Our list of phases has no other structure of this formula, so none was compared.", "Its gap is called direct or indirect in the zone of the magnetic cell, which is twice as large as the crystal's primitive cell and folds its bands.", "r²SCAN can choose the wrong magnetic order, or give one to a crystal that really has none."], "caution": "Some of these results are doubtful; see the notes after them.", "structure": {"cell": {"a": 6.528, "b": 11.115, "c": 6.797, "beta": 108.63}, "sites": [["Li", "2a", 0, 0, 0], ["Li", "4g", 0, 0.329, 0], ["Zr", "2d", 0, 0.5, 0.5], ["V", "4h", 0, 0.1559, 0.5], ["Se", "4i", 0.2432, 0, 0.7454], ["Se", "8j", 0.2541, 0.172, 0.2663]], "relaxed_in": "r²SCAN", "before_relaxation": {"source": "a calculated one from the Alexandria database", "space_group": "C2/m", "cell": {"a": 6.322, "b": 10.868, "c": 6.896, "beta": 107.09}, "sites": [["Li", "2a", 0, 0, 0], ["Li", "4g", 0, 0.3263, 0], ["Zr", "2d", 0, 0.5, 0.5], ["V", "4h", 0, 0.1293, 0.5], ["Se", "4i", 0.2504, 0, 0.7613], ["Se", "8j", 0.248, 0.1781, 0.2753]]}}, "values": {"formation_energy_eV_per_atom": -1.341, "energy_above_hull_meV_per_atom": 2, "cohesive_energy_eV_per_atom": 4.25, "band_gap_eV": 0.37, "gap_is_direct": true, "least_direct_gap_eV": 0.37, "density_g_per_cm3": 4.89, "volume_Å3_per_atom": 19.48, "magnetic_order": "antiferromagnetic", "kind_of_order_is_decided_in_this_method": true, "net_moment_μB_per_formula_unit": 0.0, "dimensions_of_bonding": 3, "is_polar": false, "nearest_neighbours_Å": {"V–Se": 2.57, "Li–Se": 2.67, "Zr–Se": 2.67}, "neighbours": {"Li1": "6 Se (2 at 2.70 and 4 at 2.79 Å) [LiSe₆ octahedron, angles 86 to 94°]", "Li2": "6 Se (2 at 2.67, 2 at 2.75 and 2 at 2.78 Å) [LiSe₆ octahedron, angles 84 to 99°]", "Zr": "6 Se (4 at 2.67 and 2 at 2.72 Å) [ZrSe₆ octahedron]", "V": "6 Se (2 at 2.57, 2 at 2.64 and 2 at 2.67 Å) [VSe₆ octahedron, angles 86 to 95°]", "Se1": "2 V at 2.57 Å, 3 Li (1 at 2.70 and 2 at 2.75 Å) and 1 Zr at 2.72 Å", "Se2": "2 V at 2.64 and 2.67 Å, 1 Zr at 2.67 Å and 3 Li (1 at 2.67, 1 at 2.78 and 1 at 2.79 Å)"}, "shortest_distances_of_other_pairs_Å": {"V–V": 3.46, "Li–Li": 3.66, "Zr–V": 3.7, "Li–V": 3.81, "Li–Zr": 3.89}, "lowest_mixture_of_other_formulas": [{"formula": "Li2ZrSe3", "space_group": "C2/m", "share_of_atoms": 0.5, "formation_energy_eV_per_atom": -1.541, "structure_is_by_analogy": true}, {"formula": "V3Se4", "space_group": "C2/m", "share_of_atoms": 0.292, "formation_energy_eV_per_atom": -1.047, "structure_is_from": "the Materials Project"}, {"formula": "Li2Se", "space_group": "Fm-3m", "share_of_atoms": 0.125, "formation_energy_eV_per_atom": -1.429, "structure_is_from": "the Materials Project"}, {"formula": "VSe", "space_group": "P6_3/mmc", "share_of_atoms": 0.083, "formation_energy_eV_per_atom": -1.059, "structure_is_from": "the Materials Project"}], "energy_above_that_mixture_meV_per_atom": 2}, "notes_on_the_results": {"notes": ["Through its 6 Se, each Li shares edges with 6 Li, 2 Zr and 4 V, and corners with 2 Zr and 4 V. Through its 6 Se, Zr shares edges with 6 Li and 6 V, and corners with 6 Li. Through its 6 Se, V shares edges with 6 Li, 3 Zr and 3 V, and corners with 6 Li.", "The formation energy is relative to bcc Li, ω-Zr (lower in r²SCAN than its usual form), bcc V and trigonal Se.", "In its magnetic order, a distortion strains the crystal by up to 0.2%, which is averaged out in the structure that is given.", "Without a U, the gap in r²SCAN of a compound with moments on an open d shell can be several times too narrow."]}, "run_times": {"relaxation_and_ground_state": ["The learned potential PET-OMat, first guess at the structure, which DFT may not use (12 atoms): 8 s on 4 vCPUs (AMD EPYC).", "r²SCAN single point, 7 runs (12 atoms): from 14 s (60 k-points, light settings) to 73 s (60 k-points, spin-polarised, light settings) on 4 vCPUs (Intel Xeon), summing to 3.1 min.", "r²SCAN single point, 38 runs (spin-polarised): from 12 s (12 atoms, 180 k-points, light settings) to 6.6 min (24 atoms, 256 k-points) on 16 vCPUs (Intel Xeon), summing to 41 min.", "r²SCAN relaxation, 8 runs (spin-polarised): from 17 s (12 atoms, 45 k-points, 6 steps) to 3.5 min (24 atoms, 90 k-points, 6 steps) on 16 vCPUs (Intel Xeon), summing to 12 min.", "r²SCAN single point with band energies, 2 runs (24 atoms, 96 k-points, spin-polarised): 76 s (bands at 68 k-points) and 2.2 min (bands at 187 k-points) on 16 vCPUs (Intel Xeon).", "Together these used 15 vCPU-hours."]}}